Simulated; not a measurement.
{"formula": "NdNi4Si", "space_group": "Cmmm", "property": "surface energy and work function", "of": {"face": "(1 1 0)", "terminations": ["NdNi, with Ni at 1.49 Å beneath it as cut", "Ni, with NiSi at 0.69 Å beneath it as cut"]}, "method": {"name": "r²SCAN on a slab", "program": "our DFT code", "known_error": "In our r²SCAN tests, work functions were 0.2 eV too low on average and up to 0.7 (37 faces of 16 crystals), and five elements' mean surface energies within 21% of measurement; compounds' are untested."}, "notes": ["The slab has no spin, so any moment that Ni would take up at the face is left out.", "The surface stress is rough: in our test on one face of a metal, it went from 0.8 to 1.9 N/m with the mesh and the thickness.", "The cut breaks 26.3 Nd–Ni (2.81 to 3.12 Å), 21.0 Ni–Ni (2.47 to 2.98 Å), 10.5 Nd–Si (3.23 Å) and 5.3 Ni–Si (2.42 Å) bonds per nm², for the two new faces together.", "The slab's two sides differ, so its energy and stress are their means, and any pair of numbers is in the order of the terminations.", "The slab is bare and stoichiometric. A learned potential (PET-OMat) chose its cut and starting positions, from which r²SCAN relaxed it, with its middle held. A reconstruction may have been missed, and no other thickness was tried.", "The remaining notes are on the crystal's structure and ground state.", "Nd is calculated as trivalent, with its 4f electrons held in the core, so their moment and levels are left out. Its PAW file is pslibrary's, regenerated with an added f projector that was set by agreement with VASP."], "values": {"mean_surface_energy_J_per_m2": 1.79, "work_function_eV": [3.23, 4.8], "mean_tensile_surface_stress_averaged_over_directions_N_per_m": 2.1, "outer_atoms_move_out_from_slab_middle_A": [{"Ni": -0.15, "Nd": 0.04}, {"Ni": -0.18}]}, "structure": {"cell": {"a": 5.136, "b": 8.215, "c": 3.93}, "sites": [["Nd", "2a", 0, 0, 0], ["Ni", "4f", 0.25, 0.25, 0.5], ["Ni", "4i", 0, 0.3423, 0], ["Si", "2c", 0.5, 0, 0.5]], "relaxed_in": "r²SCAN", "starting_structure": "a calculated one from the Materials Project", "slab": {"atoms": 24, "thickness_A": 17.4, "surface_cell": {"a": 3.93, "b": 4.84, "gamma": 90.0}}}, "ground_state": {"method": "r²SCAN", "program": "our DFT code", "energy_above_hull_meV_per_atom": 0, "magnetic_order_without_4f_moments": "none"}, "run_times": {"this_property": ["The learned potential PET-OMat, first guess at the structure, which DFT may not use (6 atoms): 9 s on 4 vCPUs (Intel Xeon).", "The learned potential PET-OMat, screening and relaxations of candidate slabs, 3 runs (at most 112 atoms): from 44 s (1 face) to 2.4 min (12 faces) on 16 vCPUs (AMD EPYC), summing to 4.1 min.", "Our DFT code, r²SCAN relaxation in a fixed cell, 3 runs (24 atoms, cell with vacuum, 4 steps): from 33 s (64 k-points) to 64 s (80 k-points) on 16 vCPUs, summing to 2.3 min.", "Our DFT code, r²SCAN single point, 6 runs: from 10 s (6 atoms, 2,448 k-points) to 1.7 min (24 atoms, 168 k-points, cell with vacuum) on 16 vCPUs, summing to 4.2 min.", "Together these used 2.8 vCPU-hours.", "These runs were for 3 cuts of its faces together."]}}